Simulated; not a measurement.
{"formula": "SrLaInO4", "space_group": "Pca2_1", "property": "point defect", "of": {"defect": "F on O's site", "site": ["O", "4a", 0.1744, 0.7756, 0.0823]}, "method": {"name": "HSE06 supercell at one k-point, with the atoms held where r²SCAN left them after a search in PBEsol, and corrected for its size", "program": "VASP 6.6.1, with our DFT code for the band gap and the permittivities, and pydefect 0.10.1 for the correction"}, "notes": ["Only the nearest neighbours are listed, so longer bonds may be left out.", "The remaining notes are on the crystal's structure and ground state.", "The gap in r²SCAN is typically 20 to 30% too narrow, by our tests."], "caution": "Some of these results are doubtful; see the notes after them.", "values": {"host_band_gap_eV": 4.31, "stable_charges": null, "transition_levels": [{"charges": "+1/-1", "above_valence_band_eV": null, "below_conduction_band_eV": null}]}, "structure": {"cell": {"a": 12.557, "b": 5.945, "c": 5.86}, "sites": [["Sr", "4a", 0.1477, 0.2067, 0], ["La", "4a", 0.146, 0.6932, 0.4808], ["In", "4a", 0.0005, 0.2461, 0.4895], ["O", "4a", 0.0281, 0.46, 0.7804], ["O", "4a", 0.0324, 0.9511, 0.69], ["O", "4a", 0.1696, 0.3008, 0.4138], ["O", "4a", 0.1744, 0.7756, 0.0823]], "relaxed_in": "r²SCAN", "starting_structure": "a calculated one from the Materials Project"}, "ground_state": {"method": "r²SCAN", "program": "our DFT code", "energy_above_hull_meV_per_atom": 35, "magnetic_order": "none"}, "notes_on_the_results": {"notes": ["Charges from +1 to −1 were calculated, in a supercell of 112 atoms whose images lie 11.9 Å apart. There, at one mean-value k-point, away from Γ, VASP relaxed 13 defect structures with PBEsol, and then, with r²SCAN, the best at each charge that the defect held. A relaxation stops, often at its first step in the second functional, once it is predicted to gain under 4 meV more in the first or 8 meV in the second, and that gain is counted. One that runs out of steps may have up to 50 meV left. The size correction (after Kumagai and Oba) uses a static permittivity of 17.6 to 17.9 by axis. Of three sites it is on the one that is lowest at a charge of +1, by 0.01 and 0.19 eV in PBEsol. Its other charges were started only there, and on another site its levels may differ. Of the four sites that O has, only three were calculated.", "VASP then ran HSE06 on four of the defect's structures and on the perfect cell, with the atoms held. Those are the states that were stable in r²SCAN or might become so, and the hybrid hasn't tested any other charge. The valence-band top is the perfect cell's highest level, moved by r²SCAN's step from its k-point to the true top, and the gap of 4.3 eV is HSE06's by our DFT code.", "As the Fermi level rises through the gap, the defect's charge seems to go from +1 to −1. (+1/−1) isn't settled: at a charge of 0, the study in r²SCAN, with self-interaction taken out, traps its electron, and the hybrid binds it less than that study does, and by under 0.6 eV if at all, on a structure from that study. Whatever that state's energy, the charges +1 and −1 cross 3.75 eV above the valence-band top and 0.56 eV below the conduction-band bottom, so the donor level is at least that deep. The charge of −1 may not be stable at all, since the state at a charge of 0 may lie lower.", "Counting from the valence-band top, the study from r²SCAN's energies, in the same gap, has (+1/−1) at 3.69 eV.", "At a charge of +1, it has 1 In at 2.46 Å, 2 La at 2.51 to 2.55 Å and 1 Sr at 2.64 Å, where O had 1 In at 2.27 Å, 2 La at 2.38 to 2.41 Å and 1 Sr at 2.63 Å. At a charge of −1, it has 2 La at 2.43 to 2.51 Å, 2 Sr at 2.49 to 2.52 Å and 3 O at 2.69 to 2.82 Å, where O had 1 In at 2.27 Å, 2 La at 2.38 to 2.41 Å and 1 Sr at 2.63 Å (of which 1 In is now 3.34 Å away), and lies 1.6 Å off the site.", "At a charge of −1 the extra electrons spread widely from each of the search's usual starting structures that settled in PBEsol, whose conduction band lies too low. So four distorted starting structures were relaxed again at a k-point where that band lies 0.64 eV higher. The lowest structure that kept those electrons localised was relaxed in r²SCAN at the usual k-point, and kept them there too.", "These further numbers aren't settled. A state at a charge of 0 isn't counted, since a carrier is bound less than in r²SCAN with its self-interaction taken out. If it is counted, then by HSE06's own states, at +1, 0 and −1, the metastable (+1/0) lies 0.18 eV below the conduction-band bottom.", "HSE06 often makes so wide a gap too narrow, by a few tenths of an eV or, in the widest, by over 2 eV, so levels may lie further from one edge or both than is given, and one just inside the true gap may be missed."], "on_the_method": {"known_error": "Twenty donors' levels were 0.13 eV from measured ones on average, but the eight deeper than 0.1 eV were 0.3 off and the worst 1.2."}}, "run_times": {"this_property": ["Our DFT code, r²SCAN single point (28 atoms, 24 k-points): 27 s on 4 vCPUs (Intel Xeon 6975P-C).", "Our DFT code, HSE06 single point with band energies (28 atoms, 18 k-points, bands at 1 k-point): 2.5 min on 16 vCPUs (AMD EPYC).", "Our DFT code, r²SCAN single point with band energies (28 atoms, 75 k-points, bands at 4 k-points): 16 s on 4 vCPUs (AMD EPYC 9R05).", "Our DFT code, r²SCAN DFPT Γ-point phonons, permittivity and Born charges with their ground state (28 atoms, 24 k-points, further k-points of its own for the field's response): 7.1 min on 4 vCPUs (Intel Xeon 6975P-C).", "pydefect, finite-size charge corrections, 18 runs: 2 to 3 s each on 4 vCPUs, summing to 40 s.", "Its runs, timed or not, include those on the perfect crystal, and the semilocal search for the defect's structures."]}}